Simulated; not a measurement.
{"formula": "Co3(AsO4)2", "space_group": "P2_1/c", "property": "altermagnetism and spin splitting", "method": {"name": "r²SCAN+U (U = 2.3 eV on Co)", "program": "dft", "known_error": "Its classing of a given order agreed with a second analysis for all 137 antiferromagnets in our tests, so it is as sure as the calculated order and structure."}, "notes": ["The remaining notes are on the crystal's structure and ground state.", "In our tests on oxides, the gap in r²SCAN with a U missed measured ones by 0.5 eV on average, and was about as often too wide as too narrow.", "r²SCAN+U can choose the wrong magnetic order, or give one to a crystal that really has none."], "structure": {"cell": {"a": 6.479, "b": 8.526, "c": 11.186, "beta": 90.78}, "sites": [["Co", "4e", 0.1091, 0.1687, 0.0554], ["Co", "4e", 0.2416, 0.6682, 0.6402], ["Co", "4e", 0.389, 0.0553, 0.6244], ["As", "4e", 0.1027, 0.0452, 0.3559], ["As", "4e", 0.3916, 0.5854, 0.3661], ["O", "4e", 0.0369, 0.2309, 0.3958], ["O", "4e", 0.076, 0.0961, 0.6172], ["O", "4e", 0.1374, 0.0398, 0.2064], ["O", "4e", 0.1989, 0.5699, 0.4698], ["O", "4e", 0.2953, 0.6417, 0.2322], ["O", "4e", 0.3253, 0.5024, 0.9289], ["O", "4e", 0.4279, 0.211, 0.0784], ["O", "4e", 0.4721, 0.095, 0.8264]], "relaxed_in": "r²SCAN+U (U = 2.3 eV on Co)", "starting_structure": "a calculated one from the Materials Project"}, "values": {"is_altermagnet": false, "largest_spin_moment_within_a_sphere_μB": 2.6, "best_other_order_less_best_altermagnet_meV_per_magnetic_atom": -0.8}, "ground_state": {"method": "r²SCAN+U", "program": "dft", "energy_above_hull_meV_per_atom": 10, "magnetic_order": "antiferromagnetic"}, "notes_on_the_results": {"notes": ["In the calculated order, spins are parallel out to 3.06 Å, and opposed in half of the Co1–Co2 pairs at 3.14 Å and in all of the Co3–Co3 pairs at 3.29 Å. An element's sites are numbered as they come in the structure. The real crystal's pattern can be another.", "It isn't an altermagnet, since an inversion takes one spin's atoms to the other's, which makes the two spins' bands the same at every k-point. Of the orders that were searched, the best altermagnet lies 0.8 meV per Co higher. That compares the best order of each sort on the structure and k-points of the search's rougher runs, and so leaves out what each gains by relaxing.", "The remaining notes are on the crystal's structure and ground state.", "The crystal lies 10 meV per atom above another structure of this formula, one from the Materials Project in space group P2_1/c too but with its atoms arranged differently."]}}